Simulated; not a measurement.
{"molecule": "ZrCl2I", "what": "The cross section and rate for the ionisation of dichloroiodozirconium by electrons, with its polarisability, in the gas", "formula": "Cl2IZr", "about": "Each species is calculated as one molecule in vacuum, in its lowest form found. Molecules are chosen to fill series, and some have never been made.", "series": ["The ions of MCl2I, in the gas", "The ions of ZrCl2X, in the gas", "The ions of ZrClₙI, in the gas", "The ions of ZrCl₃₋ₙIₙ, in the gas"], "method": {"structure": "The lowest form found of the neutral, a doublet, from starts that the learned potential OrbMol-v2 proposed. It was relaxed in ωB97X-D3(BJ), in PySCF.", "cross_section": "The binary-encounter-Bethe (BEB) model of Kim and Rudd (Phys. Rev. A 50, 3954), a formula with no fitted constant, on the binding and kinetic energies of Hartree–Fock orbitals from PySCF 2.15.1. Those are in def2-TZVP. The level with the largest share (98%) of the orbital that ωB97X-D3(BJ)'s ion lacks is moved to ωB97M-V's vertical ionisation energy, as is any that lies above that, and the others keep Hartree–Fock's energies, which are often too deep. The rates depend strongly on those levels, so they're rougher than the peak. It's the total over all the ions that a collision gives, but leaves out excitation followed by autoionisation. Orbitals of like energies are listed together. Atoms beyond Ne have that basis uncontracted, and SBKJC core potentials, after Huo and Kim (Chem. Phys. Lett. 319, 576). Ionisation from those cores is left out.", "on_G₀W₀'s_levels": "The same sum, on ωB97X-D3(BJ)'s orbitals in that basis, with their binding energies from PySCF's G₀W₀ (density-fitted, by analytic continuation), and with no level moved. Each estimates a band of the photoelectron spectrum, without spin–orbit coupling, though beyond about 20 eV a real band often breaks up into satellites. Levels that DFT puts deeper than 40 eV only keep DFT's energies, and are marked so. A level's make-up is Löwdin's, in the free atoms' orbitals. Each spin has levels of its own, which only roughly stand for the ion's multiplets.", "dipole_and_polarisability": "ωB97M-V without its VV10 term, in PySCF, with all electrons in x2c-TZVPPall and diffuse functions. The polarisability is the electronic part alone, from the dipole in small static fields."}, "checks_against_measurements": ["On 1 measured peak cross section of a transition metal's compound, BEB on Hartree–Fock's levels is off by 0.30 Å² (2.0%), but that is too few to judge. BEB on G₀W₀'s levels is off by 9.7%.", "The rates, and the cross sections away from the peak, aren't checked.", "On 23 measured first photoelectron bands of transition metals' compounds (mostly closed shells), G₀W₀ is off by a mean of 0.25 eV (2.6%) and at most 0.7 eV, which passes the limit of 5% that was set beforehand. Their deeper levels aren't checked.", "On 16 measured polarisabilities (of hydrides, halides, three metallocenes and OsO4), ωB97M-V is off by a mean of 0.31 Å³ (3.6%), which passes the limit of 6% that was set beforehand, as do its trends. It had no case like this one, so this counts as unchecked."], "vertical_ionisation_energy_eV": {"ωB97M-V": 7.92, "PBE0-D3(BJ)": 7.83, "r²SCAN-D4": 7.77, "B2GP-PLYP-D3(BJ)": 7.77, "CCSD(T)": 7.82}, "Hartree–Fock_orbitals_[binding_eV,kinetic_eV,electrons]": [[9.7, 32.1, 1, "moved to the ionisation energy"], [10.8, 13.1, 4], [11.9, 17.6, 2], [13.0, 22.5, 4], [13.4, 21.9, 4], [14.1, 26.2, 2], [14.6, 24.8, 2], [24.4, 11.1, 2], [29.3, 16.1, 4], [41.7, 42.1, 1], [42.8, 40.1, 2], [43.7, 40.4, 3], [70.5, 27.7, 2]], "BEB_cross_section_Å²": {"8 eV": 0.00926, "10 eV": 0.245, "12 eV": 0.887, "15 eV": 3.13, "20 eV": 7.16, "30 eV": 11.7, "50 eV": 14.8, "70 eV": 15.1, "100 eV": 14.3, "200 eV": 10.8, "500 eV": 6.14, "1000 eV": 3.67}, "its_peak": {"eV": 64, "Å²": 15.2}, "BEB_rate_coefficient_for_Maxwellian_electrons_m³_per_s": {"kT = 2 eV": {"value": 5.7e-16, "with_the_methods'_highest_and_lowest_ionisation_energies": [5.7e-16, 5.9e-16]}, "kT = 3 eV": {"value": 4.2e-15, "with_the_methods'_highest_and_lowest_ionisation_energies": [4.2e-15, 4.3e-15]}, "kT = 5 eV": {"value": 2.5e-14, "with_the_methods'_highest_and_lowest_ionisation_energies": [2.5e-14, 2.6e-14]}, "kT = 10 eV": {"value": 1.2e-13, "with_the_methods'_highest_and_lowest_ionisation_energies": [1.2e-13, 1.2e-13]}}, "on_G₀W₀'s_levels": {"G₀W₀_levels_[binding_eV,kinetic_eV,electrons,make-up]": [[8.1, 31.8, 1, "74% Zr 4d, 20% Zr 5s"], [10.4, 13.6, 4, "90% I 5p"], [11.3, 18.1, 2, "75% I 5p"], [12.3, 22.9, 4, "95% Cl 3p"], [12.6, 22.2, 4, "82% Cl 3p"], [13.1, 26.5, 2, "80% Cl 3p"], [13.5, 24.8, 2, "82% Cl 3p"], [21.0, 11.3, 2, "91% I 5s"], [24.7, 16.1, 4, "90% Cl 3s"], [37.9, 40.6, 3, "98% Zr 4p"], [38.6, 40.5, 3, "98% Zr 4p"], [62.3, 27.8, 2, "98% Zr 4s", "DFT's"]], "BEB_cross_section_Å²": {"10 eV": 0.221, "12 eV": 1.1, "15 eV": 3.99, "20 eV": 8.3, "30 eV": 13.3, "50 eV": 16.6, "70 eV": 16.8, "100 eV": 15.7, "200 eV": 11.8, "500 eV": 6.67, "1000 eV": 3.98}, "its_peak": {"eV": 62, "Å²": 16.8}, "BEB_rate_coefficient_for_Maxwellian_electrons_m³_per_s": {"kT = 2 eV": 6.8e-16, "kT = 3 eV": 5.1e-15, "kT = 5 eV": 3e-14, "kT = 10 eV": 1.4e-13}, "agreement": "Its first level, at 8.06 eV, is 2% above ωB97M-V's vertical ionisation energy without its spin–orbit shift. Its peak is 11% above that on Hartree–Fock's levels, and its rate at kT = 3 eV is 20% above theirs."}, "in_ωB97M-V": {"dipole_moment_D": 0.18, "mean_polarisability_Å³": 15.8}, "atoms_in_ωB97X-D3(BJ)_Å": "Zr 0.000 0.000 0.000; Cl 1.088 -1.480 -1.427; Cl 0.059 2.288 -0.414; I -1.319 -0.932 2.112", "run_times": ["ωB97X-D3(BJ) relaxations of a neutral species, with its vibrations, and its single points in four functionals and with spin–orbit coupling, and its ions at that structure, its Hartree–Fock orbitals and its dipole in small fields, in PySCF (4 atoms): 682 s on 8 vCPUs (AMD EPYC).", "ωB97X-D3(BJ) single points of a neutral and its cation, with the neutral's Hartree–Fock orbitals and G0W0 levels, in PySCF (4 atoms): 141 s on 4 vCPUs (Intel Xeon)."]}